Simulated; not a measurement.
{"material": "amorphous Ta₆₇Ge₂₄Ba₉ oxide", "family": "optical oxide films and glasses", "design": {"base": "Ta", "second": "Ge", "second_percent": 24, "third": "Ba", "third_percent": 9, "fourth": null, "fourth_percent": 0}, "nominal_atomic_percent": {"Ba": 2.77, "Ge": 7.4, "O": 69.18, "Ta": 20.65}, "method": "One cell of this glass, which learned potentials quenched from the melt and DFT then relaxed. One cell's values scatter about the glass's. Springs kept the hot anions from pairing. So fast a quench leaves more disorder than a real glass has, and the composition may really crystallise or unmix. VASP then calculated the cells in r²SCAN+rVV10 at one k-point, without spin. A cell counts as relaxed if no force is over 0.15 eV/Å. A learned potential proposes how the ions follow a strain or a field, and directions in which it slides are pinned. That can leave one cell's modulus a fifth too high. The moduli are Voigt's averages, an upper bound. Neighbours are counted within 1.32 times the cation's usual distance to its three nearest anions, and their means are over the cations. The mean bond length averages each kind of bond's median. The formation energy is from the elements' crystals and molecules, whose runs had their own cutoff and k-meshes, with no correction. The electrons' responses are plain r²SCAN's. The spectrum is of independent electrons on a finer mesh, with the empty bands raised by HSE06's shift. Tauc's line is fitted where α is 30,000 to 200,000 per cm, and no gap is given where it ends well below the cells' lowest transitions. The index is at 633 nm, from ε∞ in a finite field, with that spectrum's dispersion.", "check_against_measurements": {"summary": "Against measurements on dense films and bulk glasses of oxides and oxynitrides, this method's mean error, and its root-mean-square error in a change, were: density 1% low and 5% (45 cases); Young's modulus 18% low and 21% (29 cases); index 1% high and 3% (34 cases); dielectric constant κ 3% low and 37% (76 cases); Tauc gap 13% low and 23% (31 cases, and 1 with no value). Over amorphous materials of all sorts, they were 1% high and 2% for 50 bond lengths, and 1% high and 13% for 53 coordination numbers. No formation energy or thermal conductivity was compared.", "properties": {"density": {"bar": "met", "least_change_taken_as_resolved": "12%"}, "Young's modulus": {"bar": "missed, with an error in a change of 21% (23% among films), against a bar of 11% and 64% for predicting no change", "least_change_taken_as_resolved": "26%"}, "refractive index": {"bar": "missed, with an error in a change of 4.1% among films, against a bar of 3.5% and 19% for predicting no change", "least_change_taken_as_resolved": "7%"}, "dielectric constant κ": {"bar": "missed, with an error in a change of 37% (45% among films), against a bar of 15% and 90% for predicting no change", "least_change_taken_as_resolved": "57%"}, "Tauc gap": {"bar": "missed, with an error in a change of 23%, against a bar of 9% and 39% for predicting no change", "least_change_taken_as_resolved": "26%"}, "mean bond length": {"bar": "missed, with an error in a change of 2.7% among films, against a bar of 2% and 22% for predicting no change", "least_change_taken_as_resolved": "4%"}, "mean coordination number": {"bar": "missed, with an error in a change of 13% (15% among films), against a bar of 10% and 69% for predicting no change", "least_change_taken_as_resolved": "17%"}}}, "atoms_in_the_cell": {"Ba": 3, "Ge": 7, "O": 67, "Ta": 20}, "density_g_per_cm3": 7.006, "youngs_modulus_gpa": 68.328, "mean_coordination": 5.667, "mean_bond_length_angstrom": 2.116, "formation_energy_ev_per_atom": -2.794, "bulk_modulus_gpa": 56.702, "shear_modulus_gpa": 26.297, "failures": [], "structure_from_the_learned_potential": {"cubic_cell_side_angstrom": 11.092, "positions_angstrom": {"Ba": [[7.319, 4.343, 10.551], [5.944, 1.635, 7.72], [8.791, 11.069, 1.326]], "Ge": [[10.974, 4.714, 1.08], [10.993, 1.501, 3.958], [9.279, 0.962, 8.611], [6.15, 4.893, 2.445], [1.048, 4.237, 3.942], [2.063, 9.596, 10.407], [1.315, 5.149, 7.509]], "O": [[7.965, 8.442, 1.854], [3.463, 5.176, 0.462], [7.608, 4.131, 3.119], [3.97, 1.173, 0.62], [6.877, 1.398, 3.01], [10.293, 8.238, 0.801], [10.838, 4.484, 7.954], [5.892, 8.384, 3.463], [6.796, 8.958, 10.71], [2.68, 4.448, 4.413], [1.397, 1.136, 0.27], [8.527, 7.039, 4.162], [7.039, 7.45, 8.406], [0.29, 7.534, 8.445], [4.025, 1.356, 3.102], [10.746, 7.945, 3.566], [0.66, 10.12, 9.527], [6.128, 3.024, 5.147], [8.879, 3.581, 5.589], [9.594, 5.611, 1.724], [8.265, 9.773, 4.055], [8.781, 2.607, 8.201], [5.572, 3.466, 1.534], [2.784, 10.333, 3.357], [5.812, 10.423, 1.615], [1.977, 3.424, 9.962], [0.907, 3.895, 2.227], [4.269, 7.9, 1.065], [5.095, 5.129, 3.793], [4.674, 4.889, 6.692], [9.345, 8.824, 9.267], [4.368, 7.758, 7.467], [7.271, 4.851, 7.811], [1.955, 9.449, 7.222], [6.952, 1.541, 0.198], [7.815, 0.055, 8.829], [1.825, 0.557, 5.605], [6.49, 6.229, 1.426], [9.47, 2.004, 3.25], [10.855, 5.356, 4.214], [10.43, 3.429, 0.033], [1.663, 7.909, 10.656], [3.396, 0.791, 7.9], [2.232, 3.699, 7.025], [10.01, 1.051, 10.17], [8.051, 1.021, 5.642], [7.726, 9.225, 6.441], [9.363, 6.15, 6.493], [10.573, 11.083, 4.673], [10.41, 8.762, 6.118], [0.709, 1.716, 8.297], [4.79, 3.206, 9.465], [1.991, 6.698, 2.522], [10.068, 10.948, 7.428], [1.094, 1.209, 2.741], [9.338, 6.074, 10.031], [0.71, 5.916, 0.13], [1.063, 6.346, 6.22], [3.519, 9.675, 9.516], [6.32, 6.896, 5.848], [4.458, 10.312, 5.828], [5.055, 5.808, 9.344], [3.78, 2.147, 5.643], [2.314, 9.939, 0.986], [5.74, 9.96, 8.199], [2.464, 5.708, 8.669], [0.574, 2.807, 4.921]], "Ta": [[5.741, 6.318, 7.646], [6.003, 8.589, 1.496], [3.586, 4.534, 9.777], [10.588, 6.919, 5.292], [2.652, 6.848, 0.923], [7.774, 2.592, 4.208], [5.662, 1.518, 1.468], [7.173, 8.177, 4.816], [2.602, 0.522, 1.804], [9.015, 4.379, 7.214], [4.397, 3.981, 5.134], [3.479, 0.319, 4.682], [0.56, 2.222, 10.198], [9.461, 7.404, 2.326], [10.571, 7.337, 10.198], [0.218, 9.3, 7.803], [2.136, 1.786, 7.038], [7.444, 9.189, 9.004], [3.991, 9.559, 7.669], [8.991, 10.519, 5.598]]}}, "structure_relaxed_by_dft": {"cubic_cell_side_angstrom": 10.997, "positions_angstrom": {"Ba": [[7.328, 4.154, 10.406], [5.836, 1.584, 7.587], [8.99, 10.985, 1.494]], "Ge": [[10.851, 4.63, 1.128], [0.212, 1.314, 4.263], [9.294, 1.023, 8.448], [6.387, 4.886, 2.552], [1.112, 4.036, 3.954], [2.091, 9.519, 10.3], [1.435, 5.267, 7.498]], "O": [[7.676, 8.663, 1.744], [3.407, 5.013, 0.536], [7.776, 4.099, 3.268], [3.889, 1.634, 0.731], [7.08, 1.408, 2.901], [9.802, 7.939, 0.682], [10.857, 4.57, 7.81], [5.533, 8.5, 3.271], [6.645, 9.012, 10.467], [2.752, 4.356, 4.331], [1.088, 1.15, 0.712], [7.792, 6.943, 3.925], [6.986, 7.383, 8.339], [0.403, 7.446, 8.407], [4.253, 1.227, 3.178], [10.142, 7.621, 3.428], [0.775, 10.195, 9.38], [6.136, 2.859, 5.063], [8.866, 3.573, 5.679], [9.37, 5.384, 1.615], [7.961, 9.732, 4.013], [8.754, 2.699, 8.235], [5.773, 3.559, 1.542], [2.656, 10.257, 3.292], [5.46, 10.539, 1.423], [2.013, 3.17, 9.95], [0.943, 3.821, 2.205], [4.197, 7.74, 0.874], [5.194, 5.122, 3.776], [4.715, 4.76, 6.633], [9.355, 8.749, 9.027], [4.185, 7.58, 7.513], [7.202, 4.866, 7.707], [1.931, 9.313, 7.126], [6.953, 1.514, 0.152], [7.802, 0.113, 8.575], [1.563, 0.539, 5.589], [6.903, 6.226, 1.546], [9.728, 2.053, 3.473], [10.857, 5.211, 4.2], [10.31, 3.371, 0.009], [1.459, 7.961, 10.765], [3.193, 0.798, 7.804], [2.355, 3.754, 7.189], [9.889, 0.937, 10.087], [8.187, 0.98, 5.628], [7.697, 9.113, 6.409], [9.319, 6.177, 6.279], [10.448, 10.731, 4.254], [10.401, 8.697, 6.001], [0.508, 1.805, 8.237], [4.858, 3.111, 9.421], [1.986, 6.687, 2.54], [10.054, 10.875, 7.262], [1.627, 1.571, 3.22], [9.245, 5.845, 9.578], [0.657, 5.814, 0.113], [1.247, 6.382, 6.125], [3.556, 9.505, 9.415], [5.95, 7.043, 5.853], [4.337, 10.157, 5.707], [5.025, 5.694, 9.335], [3.631, 2.121, 5.588], [2.581, 10.078, 0.841], [5.68, 9.882, 7.984], [2.445, 5.701, 8.836], [0.637, 2.806, 5.237]], "Ta": [[5.689, 6.217, 7.633], [5.778, 8.748, 1.319], [3.578, 4.372, 9.764], [10.629, 6.826, 5.167], [2.549, 6.713, 0.896], [7.96, 2.495, 4.257], [5.726, 1.596, 1.477], [6.746, 8.24, 4.698], [2.677, 0.675, 1.811], [9.012, 4.456, 7.256], [4.48, 3.881, 5.047], [3.338, 0.322, 4.635], [0.5, 2.104, 10.232], [8.783, 7.144, 2.169], [10.377, 7.162, 10.041], [0.183, 9.216, 7.76], [1.978, 1.893, 6.989], [7.356, 9.187, 8.759], [3.883, 9.375, 7.55], [8.977, 10.27, 5.481]]}}, "run_times": ["melt and quench on the learned potential PET-MAD-S 1.6 (with VASP's single points, to correct its pressure), 6 runs (97 to 98 atoms): 8,756 to 29,321 s each on 4 vCPUs (AMD EPYC).", "r²SCAN+rVV10 relaxation in VASP, 6 runs (97 to 98 atoms): 727 to 3,595 s each on 16 vCPUs (AMD EPYC, Intel Xeon).", "r²SCAN response to a field in VASP, 4 runs (97 to 98 atoms): 1,197 to 3,396 s each on 16 vCPUs (AMD EPYC, Intel Xeon).", "r²SCAN+rVV10 force constants in VASP, 4 runs (97 to 98 atoms): 986 to 1,410 s each on 16 vCPUs (AMD EPYC, Intel Xeon).", "r²SCAN+rVV10 elastic constants in VASP, 6 runs (97 to 98 atoms): 1,627 to 2,640 s each on 16 vCPUs (AMD EPYC, Intel Xeon).", "HSE06 levels in VASP, 4 runs (97 to 98 atoms): 309 to 642 s each on 16 vCPUs (AMD EPYC, Intel Xeon).", "r²SCAN optical spectrum in VASP, 4 runs (97 to 98 atoms): 525 to 1,104 s each on 16 vCPUs (AMD EPYC, Intel Xeon)."]}